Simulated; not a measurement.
{"formula": "Ta5Ga2Sn", "space_group": "I4/mcm", "property": "plasma frequency and Fermi velocity", "method": {"name": "r²SCAN", "program": "The DFT code and BoltzTraP2 26.3.1", "known_error": "In our tests on 28 metals, its plasma frequencies missed the measured ones by 13% in the median and were mostly too high, most of all in the magnets Fe and FeSn, at 1.7 and 2.6 times the measured."}, "notes": ["BoltzTraP2 interpolated the bands from 180 irreducible k-points. The sums over the Fermi surface are at 300 K, without spin–orbit coupling. The plasma frequency is Drude's, unscreened. All electrons are taken to have one mean free path λ, which isn't calculated. Correlations that make electrons heavier are left out.", "The remaining notes are on the crystal's structure and ground state.", "r²SCAN puts grey tin, the reference for Sn, about 0.1 eV per atom too far below white tin, the metal (against the real difference in Mehl et al., arXiv:2010.07168). So a metal's formation energy can be about 0.1 eV too high for each Sn atom, as our fit to measured intermetallics also finds, with a wide scatter. That changes its energy above the hull only where elemental Sn is a competing phase."], "structure": {"cell": {"a": 6.778, "c": 12.122}, "sites": [["Ta", "4c", 0, 0, 0], ["Ta", "16l", 0.1614, 0.6614, 0.1492], ["Ga", "8h", 0.3665, 0.8665, 0], ["Sn", "4a", 0, 0, 0.25]], "relaxed_in": "r²SCAN", "starting_structure": "a calculated one from the Alexandria database"}, "values": {"plasma_frequency_eV": 3.1, "rms_fermi_velocity_1e5_m_per_s": 3.84, "resistivity_times_mean_free_path_1e-16_ohm_m2": 21.2, "lowest_plasma_frequency_eV": 2.96, "highest_plasma_frequency_eV": 3.36, "resistivity_times_mean_free_path_along_best_axis_1e-16_ohm_m2": 18.3, "resistivity_times_mean_free_path_along_worst_axis_1e-16_ohm_m2": 23.1}, "ground_state": {"method": "r²SCAN", "program": "dft", "energy_above_hull_meV_per_atom": 12, "magnetic_order": "none"}, "notes_on_the_results": {"notes": ["The plasma frequency is 2.96 eV in the ab plane and 3.36 along c, with a root mean square of 3.10. On their own k-mesh, these sums have 0.43 states per eV and atom at the Fermi level.", "The resistivity times λ is 23.1 × 10⁻¹⁶ Ω m² in the ab plane and 18.3 along c, with a harmonic mean of 21.2."]}, "run_times": {"this_property": ["r²SCAN single point with band energies, 5 runs (16 atoms, 200 k-points): from 10 s (bands at 30 k-points) to 35 s (bands at 320 k-points) on 16 vCPUs, summing to 1.8 min.", "BoltzTraP2, band interpolation and Boltzmann transport, 3 runs (16 atoms): from 2 s (6 bands, 30 irreducible k-points) to 4 s (7 bands, 180 irreducible k-points) on 4 vCPUs (Intel Xeon), summing to 9 s.", "Together these used 30 vCPU-minutes."]}}